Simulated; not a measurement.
{"formula": "PdAuSe4", "space_group": "P2/m", "property": "electric field gradients and quadrupole couplings", "method": {"name": "r²SCAN", "program": "dft", "known_error": "These runs use's own PAW data, which differ from the ground state's."}, "notes": ["The gradients are for atoms at rest. Vzz is the tensor's principal value of largest size. A coupling is the size of eQVzz/h, for the isotope's tabulated quadrupole moment Q (Stone, IAEA, INDC(NDS)-0833, 2021). A site's number counts its element's sites in the structure's order.", "Spin–orbit coupling is left out, which can move the gradients at and beside Au. In our tests it moved some heavy elements' by next to nothing, and Bi's in Bi₂Se₃ by over half."], "caution": "Some of these results are doubtful; see the notes after them.", "values": {"sites": {"Pd": {"Vzz_1e21_V_per_m2": null}, "Au": {"Vzz_1e21_V_per_m2": 26.9, "asymmetry": 0.35, "Vzz_axis": "at 89° to its shortest bond (to Se)", "isotope": "197Au", "quadrupole_coupling_size_MHz": 355, "highest_NQR_line_MHz": 181}, "Se1": {"Vzz_1e21_V_per_m2": -14.6, "asymmetry": 0.36}, "Se2": {"Vzz_1e21_V_per_m2": 34.1, "asymmetry": 0.33}}}, "structure": {"cell": {"a": 4.983, "b": 3.775, "c": 7.233, "beta": 90.93}, "sites": [["Pd", "1a", 0, 0, 0], ["Au", "1f", 0, 0.5, 0.5], ["Se", "2m", 0.21, 0, 0.3225], ["Se", "2n", 0.316, 0.5, 0.8959]], "relaxed_in": "r²SCAN", "starting_structure": "a guess, made by putting other elements into another crystal's structure, and relaxing or resizing it with learned potentials"}, "ground_state": {"method": "r²SCAN", "program": "dft", "energy_above_hull_meV_per_atom": 3, "magnetic_order": "none"}, "notes_on_the_results": {"notes": ["In 10²¹ V/m², Vzz comes out as +2.94 (asymmetry 0.41) at Pd. That isn't given as a value, since it's what is left of large parts that cancel, on which our codes have disagreed.", "By Löwdin's projections in the DFT code, Au's d orbitals hold 9.48 electrons, and dxy + dx²−y² − (dxz + dyz)/2 − dz² is −0.32, with z along the axis of Vzz. These counts move charge from anions to cations, so they compare only between sites with like neighbours, and to about 0.03 electron. A positive imbalance makes Vzz more positive, but uneven p orbitals, which aren't counted, often outweigh it.", "The gradient at Au is less sure than the known error says. Those of linear gold(I) were 11 to 38% too small, and those of square-planar gold(III) up to 1.9 mm/s off, most of all where the measured one is near zero.", "At Se1 and Se2, a coarser mesh of k-points may change the gradient by up to a quarter, or by 0.04 × 10²¹ V/m² where it is small."]}, "run_times": {"this_property": ["r²SCAN single point with electric field gradients (6 atoms, 2,880 k-points): 28 s on 16 vCPUs (Intel Xeon).", "r²SCAN single point with electric field gradients on a coarser k-mesh as a check (6 atoms, 1,400 k-points): 97 s on 4 vCPUs (Intel Xeon).", "r²SCAN single point (6 atoms, 630 k-points): 39 s on 4 vCPUs (AMD EPYC).", "Together these used 17 vCPU-minutes."]}}